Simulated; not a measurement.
{"formula": "Mg3CoBr8", "space_group": "R-3m", "property": "refractive index and optical absorption", "method": {"name": "r²SCAN+U+rVV10 by independent particles, moved to HSE06's gap, without excitons, local fields, phonons or spin–orbit coupling", "program": "dft", "known_error": "We have no test on magnets, and in our tests on 54 other crystals with direct gaps over 1.2 eV, it missed the refractive index measured below the gap by 3% on average."}, "notes": ["In a magnet one shift for all transitions is crude, and those within an ion's own shell, which colour many such crystals, are missing. Local fields would lower the index and the absorption most for light polarised perpendicular to its layers. In our tests on four layered semiconductors, that index less the one within the layers was 0.2 to 0.6 too high, so a large birefringence may be half the real one, and a small one many times too small or of the wrong sign.", "The onsets share the error of HSE06's gap. In our tests on 44 magnetic insulators of 3d metals, HSE06 missed the measured gap, mostly an edge of absorption, by 0.7 eV on average, and was usually too wide.", "The remaining notes are on the crystal's structure and ground state.", "In our tests on five chlorides and bromides, the gap in r²SCAN with a U was up to 1.5 eV too narrow.", "r²SCAN+U+rVV10 can choose the wrong magnetic order, or give one to a crystal that really has none."], "caution": "Some of these results are doubtful; see the notes after them.", "values": {"refractive_index_at_long_wavelengths": 1.86, "electronic_permittivity": 3.47, "refractive_index_at_589_nm": 1.9, "refractive_index_at_589_nm_by_polarisation": {"across c": 1.91, "along c": 1.87}, "birefringence_at_long_wavelengths": 0.033, "birefringence_at_589_nm": 0.036, "abbe_number": 34, "onset_of_direct_absorption_at_1_per_μm_eV": 4.16, "onset_above_band_gap_eV": 0.39, "onset_of_direct_absorption_at_10_per_μm_eV": 4.76, "direct_absorption_at_589_nm_per_μm": 0, "efficiency_of_an_ideal_solar_cell_0.5_μm_thick_by_direct_absorption_percent": 0.0}, "structure": {"cell": {"a": 7.612, "c": 18.736}, "sites": [["Mg", "9d", 0.5, 0, 0.5], ["Co", "3b", 0, 0, 0.5], ["Br", "6c", 0, 0, 0.2468], ["Br", "18h", 0.1641, 0.8359, 0.5789]], "relaxed_in": "r²SCAN+U+rVV10 (U = 2.3 eV on Co)", "starting_structure": "a calculated one from the Alexandria database"}, "ground_state": {"method": "r²SCAN+U+rVV10", "program": "dft", "energy_above_hull_meV_per_atom": 3, "magnetic_order": "antiferromagnetic"}, "notes_on_the_results": {"notes": ["Every transition is moved up by 0.93 eV, which makes the least direct gap 3.77 eV, as in HSE06. That is also its band gap.", "The transition across r²SCAN+U+rVV10's least direct gap is forbidden or nearly so: its Kane energy 2|p|²/m is under 0.01 eV. The first transition at that point whose mean Kane energy is 1 eV or more lies 2.17 eV higher.", "Direct absorption that is under 1 per μm, but can still matter in a thick piece, begins at the least direct gap of 3.77 eV.", "Some polarisation reaches 1 per μm at 4.01 eV, and at 4.18 eV all of them do, a spread of 0.18 eV. By axis, it is first reached at 4.18 eV across c and 4.01 eV along c. In between, the strongest absorption falls back to 0.90 per μm, at 4.08 eV.", "Up to 11 eV, the mean ε₂, smoothed by 0.1 eV, has peaks of 0.88 at 4.8 eV and 7.3 at 8.7 eV.", "The order of its spins splits polarisations that the given structure makes alike, so the spread of the onsets is unsure, and the birefringence may owe something to that order.", "The remaining notes are on the crystal's structure and ground state.", "The crystal's relaxation began in space group C2/m with 12 atoms in the primitive cell, and ended within 0.03 Å of the higher symmetry of space group R-3m."]}, "run_times": {"this_property": ["HSE06 single point with band energies (24 atoms, 12 k-points, bands at 6 k-points, spin-polarised): 1.8 min on 16 vCPUs (Intel Xeon).", "r²SCAN+U+rVV10 single point with independent-particle optics (24 atoms, 64 k-points, 226 bands, k·p interpolation between the k-points, spin-polarised): 2.0 min on 16 vCPUs (Intel Xeon).", "r²SCAN+U+rVV10 single point with independent-particle optics (24 atoms, 64 k-points, 1 k-point for the optics, 59 empty bands, spin-polarised): 1.8 min on 16 vCPUs (Intel Xeon).", "Together these used 90 vCPU-minutes."]}}